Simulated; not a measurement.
{"formula": "Ca3GeS4", "space_group": "Pmm2", "property": "band gap", "method": {"name": "HSE06, without phonons or spin–orbit coupling, but for the values that name the coupling", "program": "dft", "known_error": "In our tests on 150 semiconductors to which it gave 1 to 4 eV, HSE06 missed the measured gap by 0.3 eV on average, and was up to about 1 eV too narrow in ionic ones."}, "notes": ["Coordinates of k are in the reciprocal axes of the conventional cell."], "values": {"band_gap_eV": 1.63, "gap_type": "direct", "valence_top_at": "zone-boundary point k = (0, 0, 0.5)", "conduction_bottom_at": "zone-boundary point k = (0, 0, 0.5)", "least_direct_gap_eV": 1.63, "band_gap_with_spin_orbit_eV": 1.6}, "structure": {"cell": {"a": 3.962, "b": 11.329, "c": 4.04}, "sites": [["Ca", "1a", 0, 0, 0], ["Ca", "2h", 0.5, 0.2525, 0.4954], ["Ge", "1b", 0, 0.5, 0.0275], ["S", "1c", 0.5, 0, 0.4998], ["S", "1d", 0.5, 0.5, 0.415], ["S", "2g", 0, 0.2529, 0.9978]], "relaxed_in": "r²SCAN", "starting_structure": "a calculated one from the Open Quantum Materials Database"}, "ground_state": {"method": "r²SCAN", "program": "dft", "energy_above_hull_meV_per_atom": 61, "band_gap_eV": 1.35, "magnetic_order": "none"}, "notes_on_the_results": {"notes": ["The valence bands are as high at the zone-boundary point k = (0, 0.5, 0.5), to within 0.01 eV.", "The gap with spin–orbit coupling is HSE06's, less the 0.03 eV that the coupling takes from the gap in r²SCAN on this structure."]}, "run_times": {"this_property": ["HSE06 single point with band energies (8 atoms, 96 k-points, bands at 2 k-points): 34 s on 16 vCPUs (AMD EPYC).", "r²SCAN+SOC single point with band energies (8 atoms, 50 k-points, with a search for the band edges over many further k-points): 32 s on 16 vCPUs (AMD EPYC).", "Together these used 18 vCPU-minutes.", "Of these, the runs added for a study of the band edges with spin–orbit coupling (methods run: r²SCAN+SOC) used 8.5 vCPU-minutes.", "A calculation may also rest on runs that weren't added for it."]}}